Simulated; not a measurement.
{"formula": "Cs2Cu(CO3)2", "space_group": "Fdd2", "property": "magnetic ground state among collinear orders", "method": {"name": "r²SCAN+U (U = 3 eV on Cu)", "program": "dft", "known_error": "It can choose the wrong order, or give one to a crystal that really has none, and on three antiferromagnets of divalent Cu in our tests, r²SCAN with a U made the strongest coupling 1.3 to 1.9 times the measured one. Its competing phases and elements may have used any of our builds. Put on one zero, their energies agreed within 0.13 meV per atom in nine of ten, but about one magnetic run in fifty ended in another state."}, "notes": ["The moments are spins alone, and a site's is that within a sphere whose radius is about 0.4 of its atom's shortest bond.", "A label such as O2 counts that element's sites, in the structure's order.", "In our tests on ten oxides and oxychlorides of divalent Cu, the gap in r²SCAN with a U missed measured ones by 0.4 eV on average, and was from 1.0 too narrow to 0.4 too wide."], "caution": "Some of these results are doubtful; see the notes after them.", "structure": {"cell": {"a": 12.269, "b": 17.935, "c": 6.988}, "sites": [["Cs", "16b", 0.0807, 0.2004, 0], ["Cu", "8a", 0, 0, 0.3151], ["C", "16b", 0.0886, 0.1282, 0.4904], ["O", "16b", 0.0642, 0.0988, 0.648], ["O", "16b", 0.082, 0.0913, 0.3297], ["O", "16b", 0.1193, 0.1975, 0.4745]], "relaxed_in": "r²SCAN+U (U = 3 eV on Cu)", "starting_structure": "a guess, made by putting other elements into another crystal's structure, and relaxing or resizing it with learned potentials"}, "values": {"magnetic_order": "antiferromagnetic", "kind_of_order_is_decided_in_this_method": true, "net_moment_μB_per_formula_unit": 0.0, "site_moments_μB": {"Cu": [0.68, -0.68], "O2": [0.04, -0.04], "O3": [0.04, -0.04]}, "list_of_orders": [{"order": "the ground state's order (spins opposed in all of the Cu–Cu pairs at 5.71 Å and none at 7.06 Å)", "energy_meV_per_magnetic_atom": -8.0}, {"order": "spins opposed in 3/4 of the Cu–Cu pairs at 5.71 Å and half at 7.06 Å", "energy_meV_per_magnetic_atom": -6.1}, {"order": "spins opposed in half of the Cu–Cu pairs at 5.71 Å and all at 7.06 Å", "energy_meV_per_magnetic_atom": -4.1}, {"order": "spins opposed in half of the Cu–Cu pairs at 5.71 Å and none at 7.06 Å", "energy_meV_per_magnetic_atom": -4.1}, {"order": "parallel spins", "energy_meV_per_magnetic_atom": 0}]}, "ground_state": {"method": "r²SCAN+U", "program": "dft", "energy_above_hull_meV_per_atom": 0}, "notes_on_the_results": {"notes": ["By their coarse meshes of k-points, the list's energies can be several meV off.", "Spins are opposed in all of the Cu–Cu pairs at 5.71 Å and in none at 6.99 Å. The spins form alternating (010) layers, 4.5 Å apart.", "This is the lowest state found from seven collinear starts. The list's distances and energies, per Cu, are from rougher runs with fewer k-points, on the structure relaxed from parallel spins. With the full k-points, and relaxed only where that promised a gain, this state lies 8.0 meV per Cu below parallel spins. Relaxing this order promised next to no gain, so its structure is the one to which the parallel start relaxed. The list leaves out further states, from −2.1 up.", "The electrons with a U may settle in several states, and this is the lowest that a search found in this cell."]}}